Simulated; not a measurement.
{"series": "P in place of N at the dislocations of GaN", "what_changes": "the dislocation", "about": "These values are gathered from the members' own records, and the series may have further members that aren't given here. A pair of members is compared in the methods that have both. The methods disagree on it if two put it in opposite orders, each by more than any stated margin, and it's otherwise too close to tell if one is within that margin. Signs are counted likewise. A percentage is null where the mean size is within the margin. Agreement between methods doesn't show that they're right.", "quantities": [{"quantity": "the binding energy at the best place found, with the Fermi level at mid-gap unless a note says otherwise, in eV (positive for attraction)", "methods_and_checks": ["Plane-wave PAW DFT, on periodic arrays of dislocations 1 to 4 nm apart. r²SCAN relaxed the structures, and the other methods are single points. This kind of calculation missed its small check against measurements. In Si, r²SCAN binds neutral O 44% and neutral B 90% more strongly than measured, and neutral Au 53% more weakly, though measurements average over sites. A weaker check of sites, mostly against images of nitride alloys, passed with 9 of 10: in eight cases in GaN, AlN and diamond (four from one experiment) r²SCAN puts the solute on the observed side of the core, as its size alone would, and in GaN it picks the dislocation that gathers more Al, but not the one that gathers more Mg. Binding energies in other hosts, and the charge levels, are unchecked."], "members": [{"member": "perfect basal screw dislocation (shuffle set)", "r²SCAN": 1.05, "HSE06": 1.11, "dielectric-dependent r²SCAN hybrid": 1.09}, {"member": "threading edge (a-type) dislocation (5/7 ring)", "note": "Its charge is +1 at the core and 0 in the perfect crystal. Its Fermi level is 51% of the way up the gap.", "r²SCAN": 2.85, "HSE06": 2.92, "dielectric-dependent r²SCAN hybrid": 2.97}, {"member": "threading edge (a-type) dislocation (8 ring)", "note": "Its record lists doubts.", "r²SCAN": 3.14, "HSE06": 3.18, "dielectric-dependent r²SCAN hybrid": 3.04}, {"member": "threading screw (c-type) dislocation", "note": "Its charge is +2 at the core and 0 in the perfect crystal. Its record lists doubts.", "r²SCAN": 3.2, "HSE06": 3.52, "dielectric-dependent r²SCAN hybrid": 3.58}, {"member": "threading mixed (a+c) dislocation", "note": "Its record lists doubts.", "r²SCAN": 3.04, "HSE06": 3.17, "dielectric-dependent r²SCAN hybrid": 3.34}], "agreement": {"margin": 0.03, "all methods": {"on_each_member's_sign": {"agree": 5, "disagree": 0}, "on_each_pair's_order": {"agree": 9, "disagree": 1}}, "HSE06 against r²SCAN": {"on_each_member's_sign": {"agree": 5, "disagree": 0}, "on_each_pair's_order": {"agree": 9, "disagree": 0, "too_close_to_tell": 1}, "mean_difference": 0.124, "mean_absolute_difference_as_percent_of_the_mean_size": 4.7, "mean_absolute_difference_in_changes_between_members_as_percent_of_their_mean_size": 13.7}, "dielectric-dependent r²SCAN hybrid against r²SCAN": {"on_each_member's_sign": {"agree": 5, "disagree": 0}, "on_each_pair's_order": {"agree": 9, "disagree": 1}, "mean_difference": 0.148, "mean_absolute_difference_as_percent_of_the_mean_size": 7.1, "mean_absolute_difference_in_changes_between_members_as_percent_of_their_mean_size": 26.6}}}]}